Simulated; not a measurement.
{"formula": "KV2O4(SeO3)", "space_group": "Pnma", "property": "orbital make-up of the electronic states", "method": {"name": "r²SCAN+U (U = 1 eV on V), with Löwdin's projections of the states", "program": "our DFT code", "known_error": "In our tests on eleven compounds of Cr to Ni, VASP's U, which acts on other orbitals than our DFT code's, gave the d states 1 to 9 points more of the valence edge, in one made the lowest empty state another band's, and moved the d states' centre up by up to 0.4 eV and the anion's p down by up to 0.6 in the five where those were compared, while another choice of orbitals often changes a share by 10 to 60% of itself."}, "notes": ["Our DFT code projects the states on free atoms' orbitals, made orthogonal by Löwdin's method, and our own script averages over energy, so counts and shares are approximate.", "A shell's centre is the mean energy of the middle 80% of its filled states, over all its element's atoms, and its marks are the means around their 10% and 90% points. Its count includes its share of the bonds, so a formally empty shell has one too.", "What a shell has below the lowest energy that is counted, as in the 2s bands of N, O and F, is left out, so its count can be short.", "Energies are from the valence-band top, and states are counted down to −12 eV, or −17 for K 3p. A shell may have gaps between its marks, so its centre is a mean and needn't be a level. Weight in a distant band can pull a mark far out, and the centre too.", "The U lowers the filled states of the shell that it acts on and raises the empty ones, so these figures depend on its size.", "The shares of the highest filled and the lowest empty state are means over any states that are degenerate with them. Those within 0.3 eV can differ, since a flatter band nearby can outweigh that state.", "The rest of the states lies in shells that aren't named, such as most elements' outer s, or in no orbital, as between the atoms. Most metals' empty p shells aren't projected on, so their neighbours' counts and shares take in part of that weight.", "These states are calculated without spin–orbit coupling, which would split Se 4p.", "The remaining notes are on the crystal's structure and ground state.", "r²SCAN+U can choose the wrong magnetic order, or give one to a crystal that really has none.", "A U can give moments to a compound with one d electron that really has none, as it does the metal SrVO₃, and VO₂, whose ions really pair."], "caution": "The crystal's structure or ground state is in some doubt; see the notes after the results.", "structure": {"cell": {"a": 18.069, "b": 5.431, "c": 6.981}, "sites": [["K", "4c", 0.0327, 0.25, 0.2457], ["V", "4c", 0.1169, 0.25, 0.7322], ["V", "4c", 0.3109, 0.25, 0.9487], ["Se", "4c", 0.351, 0.25, 0.4801], ["O", "4c", 0.0358, 0.25, 0.6353], ["O", "4c", 0.2218, 0.25, 0.8967], ["O", "4c", 0.3658, 0.25, 0.7281], ["O", "8d", 0.0918, 0.5119, 0.931], ["O", "8d", 0.1667, 0.0033, 0.5757]], "relaxed_in": "r²SCAN+U (U = 1 eV on V)", "starting_structure": "a calculated one from the Materials Project"}, "values": {"filled_shells": {"K 3p": {"electrons_per_atom": 6.0, "centre_eV": -12.44, "lower_mark_eV": -12.6, "upper_mark_eV": -12.2}, "V 3d": {"electrons_per_atom": 3.0, "centre_eV": -3.97, "lower_mark_eV": -5.7, "upper_mark_eV": -0.7}, "Se 4p": {"electrons_per_atom": 2.0, "centre_eV": -6.19, "lower_mark_eV": -7.3, "upper_mark_eV": -2.4}, "O 2p": {"electrons_per_atom": 4.8, "centre_eV": -3.63, "lower_mark_eV": -6.2, "upper_mark_eV": -1.9}}, "shares_within_0.3_eV_of_the_valence_band_top_percent": {"V 3d": 75, "O 2p": 21, "Se 4p": 2, "the rest": 2}, "shares_within_0.3_eV_of_the_conduction_band_bottom_percent": {"V 3d": 71, "O 2p": 23, "Se 4p": 2, "the rest": 4}, "shares_of_the_highest_filled_state_percent": {"V 3d": 74, "O 2p": 22, "Se 4p": 2, "the rest": 2}, "shares_of_the_lowest_empty_state_percent": {"V 3d": 73, "O 2p": 23, "Se 4p": 1, "the rest": 3}}, "ground_state": {"method": "r²SCAN+U", "program": "our DFT code", "energy_above_hull_meV_per_atom": 0, "magnetic_order": "antiferromagnetic"}, "notes_on_the_results": {"notes": ["The highest energy at which K 3p holds most of the states is −12.35 eV, and the next band begins 0.30 eV above that.", "The remaining notes are on the crystal's structure and ground state.", "The electrons with a U may settle in several states, and this is the lowest that a search found in this cell."]}, "run_times": {"this_property": ["Our DFT code, r²SCAN+U single point with density of states (88 atoms, 36 k-points, 120-point k-mesh for the density of states, spin-polarised): 21 min on 16 vCPUs (AMD EPYC)."]}}